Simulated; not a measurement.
{"formula": "NH4SnBr3", "space_group": "R3", "property": "relaxed structure and formation energy", "method": {"name": "r²SCAN+rVV10", "program": "dft", "known_error": "On molecular and organic crystals with hydrogen in our tests, none with a Hubbard U, it put 14 formation energies 0.1 eV per atom below their measured enthalpies, and made volumes 5% too small, on average. Its competing phases and elements may have used any of our builds. Put on one zero, their energies agreed within 0.13 meV per atom in nine of ten, but about one magnetic run in fifty ended in another state."}, "notes": ["A learned potential took the relaxation's first steps, and DFT finished it. No distortion of lower symmetry was looked for, except any that an order of spins or orbitals brings, so the crystal may be unstable against one.", "The values with spin–orbit coupling rest on a further run, with no atom moved. All the others leave it out.", "The hull is built from a list of measured and predicted phases of these elements, in the same method. Most of those were relaxed by a learned potential and then loosely by DFT, which in a few left the potential's cell as it was.", "The formation energy leaves out zero-point energy, which matters with so much hydrogen, and in our tests those of compounds rich in N–H bonds lay 0.06 to 0.19 eV per atom below their measured enthalpies.", "The cohesive energy is relative to free atoms, and not to free molecules.", "A label such as H1 counts that element's sites, in the structure's order.", "Our list of phases has no other structure of this formula, so none was compared.", "With spin–orbit coupling a gap in r²SCAN+rVV10 is usually too narrow, so it needn't be nearer the real one than the gap without."], "caution": "Some of these results are doubtful; see the notes after them.", "values": {"formation_energy_eV_per_atom": -0.644, "energy_above_hull_meV_per_atom": 33, "cohesive_energy_eV_per_atom": 3.09, "band_gap_eV": 1.75, "gap_is_direct": false, "least_direct_gap_eV": 1.97, "density_g_per_cm3": 3.17, "volume_Å3_per_atom": 21.9, "magnetic_order": "none", "formation_energy_with_spin_orbit_eV_per_atom": -0.64, "band_gap_with_spin_orbit_eV": 1.55, "least_direct_gap_with_spin_orbit_eV": 1.72, "dimensions_of_bonding": 0, "is_polar": true, "nearest_neighbours_Å": {"N–H": 1.03, "H–Br": 2.43, "Sn–Br": 2.75}, "neighbours": {"N": "4 H at 1.03 Å", "H1": "1 N at 1.03 Å, facing 3 Br at 2.90 Å (N–H···Br 128°)", "H2": "1 N at 1.03 Å, facing 1 Br at 2.43 Å (N–H···Br 175°)", "Sn": "6 Br (3 at 2.75 and 3 at 3.26 Å)", "Br": "1 H at 2.43 Å (bonded to another atom) and 2 Sn at 2.75 and 3.26 Å (Sn–Br–Sn 156°)"}, "lowest_mixture_of_other_formulas": [{"formula": "NH4Br", "space_group": "P-43m", "share_of_atoms": 0.667, "formation_energy_eV_per_atom": -0.6, "structure_is_from": "the Materials Project"}, {"formula": "SnBr2", "space_group": "Pnma", "share_of_atoms": 0.333, "formation_energy_eV_per_atom": -0.832, "structure_is_from": "the Materials Project"}], "energy_above_that_mixture_meV_per_atom": 33}, "structure": {"cell": {"a": 7.696, "c": 11.524}, "sites": [["N", "3a", 0, 0, 0], ["H", "3a", 0, 0, 0.089], ["H", "9b", 0.1308, 0.0086, 0.9707], ["Sn", "3a", 0, 0, 0.4455], ["Br", "9b", 0.0004, 0.429, 0.9102]], "relaxed_in": "r²SCAN+rVV10", "before_relaxation": {"source": "a calculated one from the Open Quantum Materials Database", "space_group": "R3", "cell": {"a": 7.683, "c": 11.546}, "sites": [["N", "3a", 0, 0, 0], ["H", "3a", 0, 0, 0.0899], ["H", "9b", 0.1332, 0.0095, 0.9706], ["Sn", "3a", 0, 0, 0.4435], ["Br", "9b", 0.0017, 0.42, 0.9127]]}}, "notes_on_the_results": {"notes": ["Through its 6 Br, Sn shares corners with 6 Sn (Sn–Br–Sn 156°). That count leaves out N.", "The strongest bonds, judged by their lengths, form separate NH₄ and SnBr₃ groups, and the shortest contact between those is H–Br at 2.43 Å. Between atoms other than H it is Sn–Br at 3.26 Å.", "The formation energy is relative to N₂ molecules, H₂ molecules, grey Sn and solid Br₂.", "No moments survive from a start with parallel spins.", "The band gap is indirect, from the zone-boundary point k = (0, 0, 1.5) to a point near k = (0, 0, 1.19). At their nearest, the two edges' k-points lie 0.17 Å⁻¹ apart. The least direct gap lies at a point near k = (0, 0, 1.36). Here k is in the reciprocal axes of the conventional cell.", "In our tests on crystals of molecules, so narrow a gap in r²SCAN+rVV10 was typically 25 to 40% narrower than HSE06's, which may itself be too narrow."]}, "run_times": {"relaxation_and_ground_state": ["The learned potential PET-MAD, first guess at the structure, which DFT may not use (9 atoms): 18 s on 4 vCPUs (AMD EPYC).", "r²SCAN+rVV10 single point, 2 runs (9 atoms): 7 s (32 k-points) and 14 s (50 k-points, spin-polarised) on 4 vCPUs (Intel Xeon).", "r²SCAN+rVV10 relaxation (9 atoms, 50 k-points, 9 steps): 20 s on 4 vCPUs (Intel Xeon).", "r²SCAN+rVV10 relaxation (9 atoms, 200 k-points, 2 steps): 6 s on 16 vCPUs (Intel Xeon).", "r²SCAN+rVV10 single point with band energies (9 atoms, 50 k-points, bands at 81 k-points): 6 s on 16 vCPUs (Intel Xeon).", "r²SCAN+rVV10 single point with band energies, 3 runs (9 atoms, 50 k-points): from 7 s (bands at 7 k-points) to 12 s (bands at 22 k-points) on 4 vCPUs (Intel Xeon), summing to 30 s.", "r²SCAN+rVV10+SOC single point with band energies, 2 runs (9 atoms, 32 k-points): 7 s (with a search for the band edges over many further k-points) and 12 s (bands at 10 k-points) on 16 vCPUs (Intel Xeon).", "Together these used 14 vCPU-minutes."]}}